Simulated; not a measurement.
{"material": "amorphous Ga₂₉Ge₁₃Se₅₈", "nominal_atomic_percent": {"Ga": 29.0, "Ge": 13.0, "Se": 58.0}, "how_its_cells_were_made": "A learned potential (a NEP) cooled 6 melts of about 100 atoms (starting temperature 1200 K) at 0.7 K/ps, under 0.3 GPa, and another, PET-MAD, annealed them. VASP, in r²SCAN+rVV10 without spin, then relaxed each glass's atoms and volume at 0 K. The melts were cooled under a load, which was chosen to bring six trial glasses near their measured densities. So fast a quench leaves more disorder than a real glass has, and the composition may really crystallise or unmix.", "cell": "Number 1 of 5. One cell's values scatter about the glass's.", "atoms_in_the_cell": {"Ga": 28, "Ge": 13, "Se": 57}, "structure": {"method": "A learned potential's quench, last relaxed in r²SCAN+rVV10 by our DFT code.", "cubic_cell_side_angstrom": 13.843, "positions_angstrom": {"Ga": [[12.51, 9.91, 10.11], [12.38, 3.15, 0.2], [12.92, 0.07, 11.57], [11.3, 3.37, 10.49], [12.11, 6.73, 9.03], [5.49, 10.61, 9.54], [6.75, 2.39, 5.42], [2.29, 0.77, 9.43], [0.51, 11.61, 7.34], [8.27, 13.13, 3.16], [3.66, 9.66, 6.02], [5.44, 3.91, 1.93], [9.27, 2.92, 2.63], [4.16, 13.3, 6.62], [1.94, 11.34, 11.37], [8.85, 4.26, 12.98], [5.74, 6.95, 8.26], [0.94, 8.95, 3.84], [6.89, 1.2, 13.78], [9.25, 10.25, 2.53], [7.14, 7.67, 11.55], [0.69, 7.51, 12.19], [8.83, 9.21, 8.24], [4.31, 3.38, 8.33], [11.17, 13.24, 8.94], [2.07, 2.62, 1.15], [1.54, 4.31, 11.22], [13.21, 2.39, 3.81]], "Ge": [[9.38, 0.75, 6.68], [10.76, 10.4, 5.42], [3.37, 6.09, 13.47], [10.87, 3.48, 6.53], [3.25, 5.7, 4.38], [13.39, 5.54, 5.85], [1.16, 10.39, 1.3], [4.64, 0.52, 10.01], [5.24, 13.24, 12.08], [0.82, 0.5, 1.33], [8.54, 7.45, 0.76], [7.31, 9.11, 5.25], [7.37, 10.69, 13.69]], "Se": [[6.54, 3.61, 13.53], [4.49, 7.88, 4.69], [12.29, 7.81, 11.27], [12.17, 12.47, 6.88], [8.62, 10.99, 6.64], [1.8, 13.67, 7.24], [6.97, 11.19, 2.39], [11.09, 5.7, 5.41], [13.06, 10.0, 2.55], [0.34, 6.33, 7.94], [4.49, 5.34, 7.05], [2.86, 9.26, 2.42], [5.86, 6.1, 10.44], [9.21, 6.56, 12.29], [4.43, 1.92, 6.23], [7.73, 9.84, 10.35], [9.37, 8.38, 3.97], [9.5, 2.42, 11.66], [1.5, 13.71, 11.55], [3.85, 2.32, 2.7], [4.36, 10.91, 11.73], [0.97, 10.29, 9.38], [1.89, 3.12, 9.07], [10.81, 2.08, 4.21], [10.45, 5.05, 9.04], [0.04, 3.85, 1.96], [0.73, 6.54, 3.98], [4.39, 6.03, 2.01], [0.59, 9.98, 12.8], [8.34, 3.08, 7.07], [7.58, 13.48, 12.06], [12.99, 4.34, 11.99], [10.41, 4.41, 1.06], [4.73, 0.25, 0.35], [7.86, 7.3, 7.12], [1.08, 6.58, 0.43], [0.29, 3.28, 5.83], [7.27, 3.98, 3.61], [11.27, 8.94, 8.18], [2.15, 12.47, 0.9], [8.92, 13.75, 8.92], [5.84, 2.52, 9.94], [12.39, 0.68, 0.04], [4.25, 8.98, 8.35], [4.39, 11.66, 4.98], [0.14, 0.15, 3.54], [3.0, 3.46, 12.94], [7.28, 0.04, 5.2], [2.18, 6.54, 10.63], [8.79, 0.88, 1.4], [11.5, 11.94, 11.04], [9.74, 9.68, 0.24], [10.46, 12.14, 3.47], [6.28, 8.3, 13.72], [12.56, 1.41, 9.59], [5.74, 12.79, 8.48], [1.18, 9.57, 6.17]]}}, "density": {"method": "The volume that VASP's r²SCAN+rVV10 gave after the learned potential's quench.", "known_error": "It was about 4% under the measured density in 32 chalcogenide glasses and films.", "g_per_cm3": 4.63}, "thermal_conductivity": {"method": "Calculated by the harmonic theory of Allen and Feldman, in r²SCAN+rVV10 without spin, by our plane-wave PAW DFT code. That relaxed the cell's atoms again at its volume, to 0.003 eV/Å, and found its force constants by perturbation theory, at 420 eV and Γ. They were interpolated to 4×4×4 wavevectors, with the long-ranged forces of the Born charges. A mode's diffusivity sums its couplings to the others by the heat flux, and we gave that sum's delta function a Gaussian's standard deviation of 0.49 meV, which is four spacings of the lower half of the modes. The modes have Bose–Einstein statistics, and the structure is frozen at every temperature. Anharmonicity, the long free paths of sound waves, any electrons' heat and a film's interfaces are left out.", "known_error": "It usually reads low, and it failed its check on changes. For about 35 chalcogenide glasses and films at room temperature, it gave a median of about 0.75 of the measured value, and 0.6 to 1.15 for eight in ten. Most bulk selenides read about 0.7, as did Ge₂Sb₂Te₅, the best-measured film, while one laboratory's films and two Te-rich glasses mostly read high. It followed the changes among bulk Ge–Ga–Se glasses, but among like tellurides it did worse than assuming none. Other temperatures are unchecked, and many such glasses soften or crystallise below 600 K.", "at_300_k_w_per_m_k": 0.233, "along_x_y_and_z_at_300_k_w_per_m_k": [0.206, 0.242, 0.25], "by_temperature_w_per_m_k": {"100 K": 0.196, "150 K": 0.216, "200 K": 0.225, "250 K": 0.23, "300 K": 0.233, "400 K": 0.235, "500 K": 0.237, "600 K": 0.237}}, "dielectric_response": {"method": "Perturbation theory in r²SCAN+rVV10 by our DFT code, on one shifted k-point, with the ions' part from the harmonic modes at Γ. One soft mode can dominate that part in a cell.", "known_error": "These weren't checked against measurements, and defect levels in a quenched cell's gap can inflate them. In 99 chalcogenide cells the electronic constant was a median 6% above that of a method in VASP, and the static one 9%.", "electronic_dielectric_constant": 7.26, "static_dielectric_constant": 12.2, "mean_born_charges_e": {"Ga": 2.51, "Ge": 2.2, "Se": -1.74}}, "notes_on_the_results": {"remarks": ["One melt gave no relaxation. The relaxation stalled."]}, "run_times": ["r²SCAN+rVV10 relaxation, perturbation theory with a field and Allen–Feldman sums in our DFT code (98 atoms): 2,953 s on 16 vCPUs (AMD EPYC)."]}